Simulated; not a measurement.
{"formula": "ScCoGe2", "space_group": "Pbam", "property": "magnetic ground state among collinear orders", "method": {"name": "r²SCAN", "program": "dft", "known_error": "On metals of V to Ni other than oxides and halides in our tests, it told rightly whether a magnet has a net moment or is an antiferromagnet in 82 of 96, made strong magnets' net moments 14% too large on average, and gave moments to 13 of 22 that have no magnetic order. Its competing phases and elements may have used any of our builds. Put on one zero, their energies agreed within 0.13 meV per atom in nine of ten, but about one magnetic run in fifty ended in another state."}, "notes": ["The moments are spins alone, and a site's is that within a sphere whose radius is about 0.4 of its atom's shortest bond.", "A label such as Co1 counts that element's sites, in the structure's order.", "The polarisation is averaged over about 0.1 eV.", "Moments that are too large can reverse the polarisation's sign, as they do in iron.", "r²SCAN puts the magnetic metals Cr, Fe and Co too low in energy beside many of their compounds, so one that has been made can seem unstable, most of all where that element is among its competing phases.", "In our tests r²SCAN made most magnetic metals' net moments too large, a few by over half. A weak moment can be several times too large, and even a large one may not be real."], "caution": "Some of these results are doubtful; see the notes after them.", "values": {"magnetic_order": "ferrimagnetic", "kind_of_order_is_decided_in_this_method": false, "net_moment_μB_per_formula_unit": 0.19, "magnetisation_T": 0.036, "site_moments_μB": {"Co1": 0.55, "Co2": [1.05, -0.93]}, "spin_polarisation_at_fermi_level_percent": 5, "list_of_orders": [{"order": "the ground state's order (spins opposed in half of the Co1–Co2 pairs at 2.70 Å, none of the Co1–Co1 pairs at 3.91 Å, none of the Co2–Co2 pairs at 4.60 Å and none of the Co1–Co1 pairs at 6.83 Å)", "energy_meV_per_magnetic_atom": -8.0}, {"order": "spins opposed in half of the Co1–Co2 pairs at 2.70 Å, none of the Co1–Co1 pairs at 3.91 Å, none of the Co2–Co2 pairs at 4.60 Å and all of the Co1–Co1 pairs at 6.83 Å", "energy_meV_per_magnetic_atom": -7.9}, {"order": "spins opposed in half of the Co1–Co2 pairs at 2.70 Å, all of the Co1–Co1 pairs at 3.91 Å, none of the Co2–Co2 pairs at 4.60 Å and none of the Co1–Co1 pairs at 6.83 Å", "energy_meV_per_magnetic_atom": -5.4}, {"order": "parallel spins", "energy_meV_per_magnetic_atom": 0}, {"order": "spins opposed in all of the Co1–Co2 pairs at 2.70 Å, none of the Co1–Co1 pairs at 3.91 Å, none of the Co2–Co2 pairs at 4.60 Å and none of the Co1–Co1 pairs at 6.83 Å", "energy_meV_per_magnetic_atom": 1.1}]}, "structure": {"cell": {"a": 9.179, "b": 10.082, "c": 7.907}, "sites": [["Sc", "4g", 0.1652, 0.1794, 0], ["Sc", "8i", 0.1747, 0.4508, 0.2405], ["Co", "4e", 0, 0, 0.2477], ["Co", "8i", 0.0894, 0.7448, 0.2527], ["Ge", "4g", 0.0402, 0.6213, 0], ["Ge", "4g", 0.1249, 0.8988, 0], ["Ge", "4h", 0.0433, 0.6199, 0.5], ["Ge", "4h", 0.1236, 0.9072, 0.5], ["Ge", "8i", 0.1576, 0.1804, 0.3436]], "relaxed_in": "r²SCAN", "starting_structure": "a measured one from the Crystallography Open Database"}, "ground_state": {"method": "r²SCAN", "program": "dft", "energy_above_hull_meV_per_atom": 6}, "notes_on_the_results": {"notes": ["Another order lies about as low in the rougher runs, and the net moment is small, so the kind of order isn't decided.", "By their coarse meshes of k-points, the list's energies can be several meV off.", "Spins are opposed in half of the Co1–Co2 pairs at 2.70 Å and in all of the Co2–Co2 pairs at 3.91 Å.", "This is the lowest state found from 61 collinear starts. The list's distances and energies, per Co, are from rougher runs with fewer k-points, on the structure relaxed from parallel spins. With the two compared states relaxed and with the full k-points, this state lies 9.5 meV per Co below parallel spins. The list leaves out further states, from −4.9 up.", "In its magnetic order, a distortion shifts atoms by up to 0.01 Å, which is averaged out in the structure that is given."]}}